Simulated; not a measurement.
{"formula": "Sr2Cu3O4Br2", "space_group": "I4/mmm", "property": "surface energy and band edges", "of": {"face": "(1 0 3)", "termination": "half a plane of Cu, with O2Br at 0.87 Å beneath it as cut"}, "method": {"name": "r²SCAN on a slab, with HSE06 for the band edges that are marked so", "program": "dft", "known_error": "Magnets with a gap are untested, and on ten faces of other crystals ionisation energies were on average 0.8 eV too low in r²SCAN and 0.4 eV off in HSE06, and up to 1.7 and 1.1 too low."}, "notes": ["The slab was started in the crystal's magnetic order, and no other was tried at the face.", "The moments are sizes, for each element's outermost atoms, however deep those lie. Each is within a sphere whose radius is about 0.4 of its atom's shortest bond, so a change in that bond at the face changes the value by that alone.", "The cut leaves half of one plane on each side, and a face that ends in a whole plane can have very different values.", "The cut breaks 6.9 Sr–O (2.60 Å), 5.2 Cu–Br (3.37 Å), 3.4 Cu–O (1.93 Å) and 3.4 Sr–Br (3.18 Å) bonds per nm², for the two new faces together.", "The slab's atoms weren't shaken in DFT, so any distortion that orders the orbitals at the face may have been missed. In our tests with a U on six faces whose ions have a choice of orbitals, shaking lowered two surface energies, by 12 and 23%.", "The slab is bare and stoichiometric. A learned potential (PET-OMat) chose its cut and starting positions, from which r²SCAN relaxed it, with its middle held. A reconstruction may have been missed.", "The remaining notes are on the crystal's structure and ground state.", "r²SCAN can choose the wrong magnetic order, or give one to a crystal that really has none."], "caution": "Some of these results are doubtful; see the notes after them.", "structure": {"cell": {"a": 5.47, "c": 13.479}, "sites": [["Sr", "4e", 0, 0, 0.3705], ["Cu", "2a", 0, 0, 0], ["Cu", "4c", 0, 0.5, 0], ["O", "8h", 0.251, 0.251, 0], ["Br", "4d", 0, 0.5, 0.25]], "relaxed_in": "r²SCAN", "starting_structure": "a measured one from the Crystallography Open Database", "slab": {"atoms": 110, "thickness_A": 17.4, "surface_cell": {"a": 10.94, "b": 10.97, "gamma": 104.4}}}, "values": {"surface_energy_J_per_m2": 0.66, "ionisation_energy_eV": 4.4, "electron_affinity_eV": 4.27, "ionisation_energy_hse06_eV": 5.51, "electron_affinity_hse06_eV": 3.11, "gap_at_face_eV": 0.12, "tensile_surface_stress_averaged_over_directions_N_per_m": 0.3, "outer_atoms_move_out_from_slab_middle_A": {"Cu": 0.06}, "moment_within_spheres_of_topmost_atoms_μB": {"Cu": 0.06}, "their_moment_within_spheres_in_the_crystal_μB": {"Cu": 0.52}}, "ground_state": {"method": "r²SCAN", "program": "dft", "energy_above_hull_meV_per_atom": 10, "magnetic_order": "ferrimagnetic", "kind_of_order_is_decided_in_this_method": false}, "notes_on_the_results": {"notes": ["Another cut of this face, which the learned potential puts about as low or lower, wasn't calculated to the end or failed a check.", "The remaining notes are on the crystal's structure and ground state.", "The magnetic order is undecided, since the lowest states are too close to rank with confidence.", "Without a U, the gap in r²SCAN of a compound with moments on an open d shell can be several times too narrow."]}, "run_times": {"this_property": ["The learned potential PET-OMat, first guess at the structure, which DFT may not use (11 atoms): 8 s on 4 vCPUs (Intel Xeon).", "The learned potential PET-OMat, screening and relaxations of candidate slabs, 3 runs (at most 96 atoms): from 98 s (1 face) to 5.7 min (12 faces) on 16 vCPUs (AMD EPYC), summing to 10 min.", "r²SCAN relaxation in a fixed cell, 7 runs (spin-polarised, cell with vacuum): from 24 s (22 atoms, 25 k-points, 4 steps) to 6.7 min (66 atoms, 25 k-points, 5 steps) on 16 vCPUs (AMD EPYC), summing to 24 min.", "r²SCAN single point, 15 runs (spin-polarised): from 22 s (22 atoms, 90 k-points) to 9.4 min (66 atoms, 49 k-points, cell with vacuum) on 16 vCPUs (AMD EPYC), summing to 42 min.", "r²SCAN single point, 4 runs (spin-polarised): from 19 s (22 atoms, 9 k-points, cell with vacuum) to 51 s (11 atoms, 180 k-points) on 4 vCPUs (AMD EPYC), summing to 2.5 min.", "r²SCAN single point with band energies, 2 runs (spin-polarised, cell with vacuum): 84 s (33 atoms, 36 k-points, bands at 28 k-points) and 7.2 min (110 atoms, 9 k-points, bands at 14 k-points) on 16 vCPUs (AMD EPYC).", "r²SCAN single point with band energies, 2 runs (11 atoms, bands at 1 k-point, spin-polarised): 9 s (32 k-points) and 17 s (147 k-points) on 4 vCPUs (AMD EPYC).", "HSE06 single point with band energies (11 atoms, 32 k-points, bands at 3 k-points, spin-polarised): 35 s on 16 vCPUs (AMD EPYC).", "HSE06 single point, 3 runs (spin-polarised, cell with vacuum): from 75 s (22 atoms, 9 k-points) to 8.9 min (44 atoms, 9 k-points) on 16 vCPUs (AMD EPYC), summing to 17 min.", "Together these used 28 vCPU-hours.", "These runs were for 4 cuts of its faces together."]}}